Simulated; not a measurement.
{"formula": "Mg2FeTaO6", "space_group": "P2_1/m", "property": "electric field gradients and quadrupole couplings", "method": {"name": "r²SCAN+U (U = 2.5 eV on Fe)", "program": "dft", "known_error": "In our tests on 74 crystals, none a known magnet or with a U, 83 quadrupole couplings lay typically 10% from the measured ones, but small ones can be far off, and in four salts with nearly degenerate d orbitals Fe's Mössbauer splittings were mostly 1.6 to 3 times too large."}, "notes": ["The gradients are for atoms at rest. Vzz is the tensor's principal value of largest size. A coupling is the size of eQVzz/h, for the isotope's tabulated quadrupole moment Q (Stone, IAEA, INDC(NDS)-0833, 2021). A site's number counts its element's sites in the structure's order.", "Spin–orbit coupling is left out, which can move the gradients at and beside Ta. In our tests it moved some heavy elements' by next to nothing, and Bi's in Bi₂Se₃ by over half.", "The gradients are those of the magnetic state, whose order, uneven filling of the orbitals or slight distortion can give a site a gradient or an asymmetry that the structure's symmetry forbids. Where it makes a site's atoms differ, the largest is given. An NQR line leaves out the hyperfine field of that order, which would split it.", "The remaining notes are on the crystal's structure and ground state.", "In our tests on oxides, the gap in r²SCAN with a U missed measured ones by 0.5 eV on average, and was about as often too wide as too narrow.", "r²SCAN+U can choose the wrong magnetic order, or give one to a crystal that really has none."], "structure": {"cell": {"a": 5.144, "b": 7.525, "c": 5.356, "beta": 90.27}, "sites": [["Mg", "2e", 0.0113, 0.25, 0.4338], ["Mg", "2e", 0.5022, 0.25, 0.9603], ["Fe", "2a", 0, 0, 0], ["Ta", "2d", 0.5, 0, 0.5], ["O", "2e", 0.6319, 0.25, 0.5634], ["O", "2e", 0.8759, 0.25, 0.0689], ["O", "4f", 0.1824, 0.0676, 0.6764], ["O", "4f", 0.3294, 0.0675, 0.1865]], "relaxed_in": "r²SCAN+U (U = 2.5 eV on Fe)", "starting_structure": "a calculated one from the Alexandria database"}, "values": {"sites": {"Mg1": {"Vzz_1e21_V_per_m2": -2.34, "asymmetry": 0.08, "Vzz_axis": "towards a neighbouring O", "isotope": "25Mg", "quadrupole_coupling_size_MHz": 11.2, "highest_NQR_line_MHz": 3.37}, "Mg2": {"Vzz_1e21_V_per_m2": -1.48, "asymmetry": 0.06, "Vzz_axis": "at 44° to its shortest bond (to O)", "isotope": "25Mg", "quadrupole_coupling_size_MHz": 7.13, "highest_NQR_line_MHz": 2.14}, "Fe": {"Vzz_1e21_V_per_m2": -3.56, "asymmetry": 0.39}, "Ta": {"Vzz_1e21_V_per_m2": 29.4, "asymmetry": 0.13, "isotope": "181Ta", "quadrupole_coupling_size_MHz": 2257, "highest_NQR_line_MHz": 483}, "O1": {"Vzz_1e21_V_per_m2": 2.25, "asymmetry": 0.77, "isotope": "17O", "quadrupole_coupling_size_MHz": 1.39, "highest_NQR_line_MHz": 0.382}, "O2": {"Vzz_1e21_V_per_m2": 4.38, "asymmetry": 0.39, "isotope": "17O", "quadrupole_coupling_size_MHz": 2.71, "highest_NQR_line_MHz": 0.791}, "O3": {"Vzz_1e21_V_per_m2": 2.22, "asymmetry": 0.79, "isotope": "17O", "quadrupole_coupling_size_MHz": 1.38, "highest_NQR_line_MHz": 0.377}, "O4": {"Vzz_1e21_V_per_m2": 2.31, "asymmetry": 0.19, "isotope": "17O", "quadrupole_coupling_size_MHz": 1.43, "highest_NQR_line_MHz": 0.426}}}, "ground_state": {"method": "r²SCAN+U", "program": "dft", "energy_above_hull_meV_per_atom": 101, "magnetic_order": "antiferromagnetic"}, "run_times": {"this_property": ["r²SCAN+U single point with electric field gradients (40 atoms, 96 k-points, spin-polarised): 47 s on 16 vCPUs (AMD EPYC)."]}}